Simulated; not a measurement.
{"formula": "FeNi2Ir", "space_group": "P4/mmm", "property": "relaxed structure and formation energy", "method": {"name": "r²SCAN", "program": "dft", "known_error": "On magnetic metals in our tests, it missed measured formation enthalpies by 0.08 eV per atom and volumes by 2% on average. Its competing phases and elements may have used any of our builds. Put on one zero, their energies agreed within 0.13 meV per atom in nine of ten, but about one magnetic run in fifty ended in another state."}, "notes": ["A learned potential took the relaxation's first steps, and DFT finished it. No distortion of lower symmetry was looked for, except any that an order of spins or orbitals brings, so the crystal may be unstable against one.", "The values with spin–orbit coupling rest on a further run, with no atom moved and the spins started along c. All the others leave it out.", "The hull is built from a list of measured and predicted phases of these elements, in the same method. Most of those were relaxed by a learned potential and then loosely by DFT, which in a few left the potential's cell as it was.", "In our tests the cohesive energies of 22 transition metals missed by 0.4 eV per atom on average, and a compound carries its elements' errors in proportion.", "The states at the Fermi level are averaged over about 0.1 eV.", "The formation energy is relative to ferromagnetic bcc Fe, ferromagnetic fcc Ni and fcc Ir.", "Our list of phases has no other structure of this formula, so none was compared.", "r²SCAN puts the magnetic metals Cr, Fe and Co too low in energy beside many of their compounds, so one that has been made can seem unstable, most of all where that element is among its competing phases. In our tests, the formation energies of CoSb, Co₂P, Zr₂Co, HfCo₂, FeGe, FeSi and Cr₃Si lay about 0.1 to 0.2 eV per atom above measured ones, but those of Pt's alloys with Cr or Fe (CrPt₃, FePt, FePt₃ and Fe₃Pt) lay about as far below.", "r²SCAN can give a metal moments that are too large, or that the real one lacks, and can choose the wrong order."], "structure": {"cell": {"a": 3.606, "c": 3.689}, "sites": [["Fe", "1a", 0, 0, 0], ["Ni", "2e", 0, 0.5, 0.5], ["Ir", "1c", 0.5, 0.5, 0]], "relaxed_in": "r²SCAN", "before_relaxation": {"source": "a calculated one from the Alexandria database", "space_group": "P4/mmm", "cell": {"a": 3.625, "c": 3.718}, "sites": [["Fe", "1a", 0, 0, 0], ["Ni", "2e", 0, 0.5, 0.5], ["Ir", "1c", 0.5, 0.5, 0]]}}, "values": {"formation_energy_eV_per_atom": -0.116, "energy_above_hull_meV_per_atom": 9, "cohesive_energy_eV_per_atom": 5.39, "band_gap_eV": 0.0, "states_at_fermi_level_per_eV_per_atom": 0.53, "unenhanced_sommerfeld_coefficient_mJ_per_K2_per_mol_of_atoms": 1.26, "density_g_per_cm3": 12.65, "volume_Å3_per_atom": 11.99, "magnetic_order": "ferromagnetic", "kind_of_order_is_decided_in_this_method": true, "net_moment_μB_per_formula_unit": 5.34, "formation_energy_with_spin_orbit_eV_per_atom": -0.115, "band_gap_with_spin_orbit_eV": 0.0, "states_at_fermi_level_with_spin_orbit_per_eV_per_atom": 0.59, "dimensions_of_bonding": 3, "is_polar": false, "nearest_neighbours_Å": {"Fe–Ir": 2.55, "Ni–Ni": 2.55}, "neighbours": {"Fe": "4 Ir at 2.55 Å and 8 Ni at 2.58 Å [cuboctahedron]", "Ni": "4 Ni at 2.55 Å, 4 Fe at 2.58 Å and 4 Ir at 2.58 Å [cuboctahedron]", "Ir": "4 Fe at 2.55 Å and 8 Ni at 2.58 Å [cuboctahedron]"}, "shortest_distances_of_other_pairs_Å": {"Fe–Fe": 3.61, "Ir–Ir": 3.61}, "lowest_mixture_of_other_formulas": [{"formula": "FeNi3", "space_group": "Pm-3m", "share_of_atoms": 0.667, "formation_energy_eV_per_atom": -0.13, "structure_is_from": "the Materials Project"}, {"formula": "FeIr7", "space_group": "Fm-3m", "share_of_atoms": 0.222, "formation_energy_eV_per_atom": -0.071, "structure_is_from": "Alexandria"}, {"formula": "FeIr", "space_group": "Pm-3m", "share_of_atoms": 0.111, "formation_energy_eV_per_atom": -0.2, "structure_is_by_analogy": true}], "energy_above_that_mixture_meV_per_atom": 9}, "run_times": {"relaxation_and_ground_state": ["The learned potential PET-OMat, first guess at the structure, which DFT may not use (4 atoms): 12 s on 4 vCPUs (AMD EPYC).", "r²SCAN single point, 11 runs: from 5 s (4 atoms, 192 k-points, spin-polarised) to 29 s (8 atoms, 512 k-points, spin-polarised, light settings) on 4 vCPUs (AMD EPYC), summing to 2.5 min.", "r²SCAN single point, 2 runs (spin-polarised): 14 s (16 atoms, 224 k-points, light settings) and 14 s (8 atoms, 900 k-points) on 16 vCPUs (AMD EPYC).", "r²SCAN relaxation (4 atoms, 700 k-points, spin-polarised, 5 steps): 14 s on 4 vCPUs (AMD EPYC).", "r²SCAN relaxation, 2 runs (spin-polarised, 5 steps): 11 s (8 atoms, 350 k-points) and 19 s (4 atoms, 4,212 k-points) on 16 vCPUs (AMD EPYC).", "r²SCAN single point with band energies (4 atoms, 4,212 k-points, bands at 382 k-points, spin-polarised): 14 s on 16 vCPUs (AMD EPYC).", "r²SCAN single point with density of states (4 atoms, 2,662 k-points, spin-polarised): 24 s on 4 vCPUs (AMD EPYC).", "r²SCAN+SOC single point with density of states (4 atoms, 2,662 k-points): 18 s on 16 vCPUs (AMD EPYC).", "Together these used 37 vCPU-minutes."]}}